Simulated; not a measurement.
{"formula": "LuCuO2", "space_group": "R-3m", "property": "surface energy and band edges", "of": {"face": "(0 1 -1 2)", "termination": "O, with LuCu at 0.60 Å beneath it as cut"}, "method": {"name": "r²SCAN on a slab, with HSE06 for the band edges that are marked so", "program": "dft", "known_error": "In our tests on ten faces, ionisation energies were on average 0.4 eV off in HSE06 and 0.8 in r²SCAN, and up to 1.1 and 1.7 too low (MgO), and seven faces' affinities 0.3 and 0.4 eV off on average, and up to 0.9 and 1.2; the surface energy is untested."}, "notes": ["The band edges are the crystal's own, and leave out the face's states in the gap.", "The cut breaks 9.7 Lu–O (2.23 Å) bonds per nm², for the two new faces together.", "The slab is bare and stoichiometric. A learned potential (PET-OMat) chose its cut and starting positions, from which r²SCAN relaxed it, with its middle held. A reconstruction may have been missed.", "The remaining notes are on the crystal's structure and ground state.", "r²SCAN binds monovalent Cu in oxides too weakly against divalent Cu and the metal, by about 0.1 eV for each Cu atom in our test against measurement. So it makes Cu₂O unstable against CuO and Cu, though the real one is stable.", "r²SCAN puts Cu's and Ag's filled d levels too high, so such a compound's gap is typically 0.8 to 1.5 eV too narrow, and can close."], "structure": {"cell": {"a": 3.427, "c": 17.074}, "sites": [["Lu", "3a", 0, 0, 0], ["Cu", "3b", 0, 0, 0.5], ["O", "6c", 0, 0, 0.3937]], "relaxed_in": "r²SCAN", "starting_structure": "a calculated one, made by putting other elements into a structure from the Materials Project or the Crystallography Open Database and relaxing it with the learned potential PET-OMat", "slab": {"atoms": 32, "thickness_A": 22.4, "surface_cell": {"a": 3.43, "b": 6.03, "gamma": 90.0}}}, "values": {"surface_energy_J_per_m2": 0.87, "ionisation_energy_eV": 4.88, "electron_affinity_eV": 2.12, "ionisation_energy_hse06_eV": 5.54, "electron_affinity_hse06_eV": 1.63, "gap_at_face_eV": 2.58, "filled_surface_states_above_valence_top_eV": 0.18, "tensile_surface_stress_averaged_over_directions_N_per_m": 0.4, "outer_atoms_move_out_from_slab_middle_A": {"O": -0.12}}, "ground_state": {"method": "r²SCAN", "program": "dft", "energy_above_hull_meV_per_atom": 31, "magnetic_order": "none"}, "run_times": {"this_property": ["The learned potential PET-OMat, first guess at the structure, which DFT may not use (4 atoms): 12 s on 4 vCPUs (AMD EPYC).", "The learned potential PET-OMat, screening and relaxations of candidate slabs, 3 runs (at most 128 atoms): from 40 s (1 face) to 3.6 min (12 faces) on 16 vCPUs, summing to 5.3 min.", "r²SCAN relaxation in a fixed cell (24 atoms, 15 k-points, cell with vacuum, 5 steps): 43 s on 4 vCPUs (Intel Xeon Platinum 8488C).", "r²SCAN relaxation in a fixed cell, 6 runs (cell with vacuum): from 7 s (28 atoms, 9 k-points, 4 steps) to 80 s (80 atoms, 10 k-points, 7 steps) on 16 vCPUs, summing to 2.8 min.", "r²SCAN relaxation in a fixed cell (56 atoms, 9 k-points, cell with vacuum, 5 steps): 4 s on one H100 GPU.", "r²SCAN single point, 10 runs: from 5 s (8 atoms, 99 k-points) to 62 s (28 atoms, 16 k-points, cell with vacuum) on 4 vCPUs, summing to 4.6 min.", "r²SCAN single point, 6 runs (cell with vacuum): from 9 s (56 atoms, 4 k-points) to 2.8 min (80 atoms, 12 k-points) on 16 vCPUs, summing to 4.7 min.", "r²SCAN single point with band energies, 4 runs (cell with vacuum): from 34 s (32 atoms, 24 k-points, bands at 28 k-points) to 2.3 min (80 atoms, 9 k-points, bands at 20 k-points) on 16 vCPUs (Intel Xeon), summing to 5.8 min.", "r²SCAN single point with band energies, 2 runs (4 atoms, bands at 1 k-point): 6 s (196 k-points) and 6 s (108 k-points) on 4 vCPUs (Intel Xeon).", "HSE06 single point with band energies (4 atoms, 196 k-points, bands at 2 k-points): 6 s on 16 vCPUs (AMD EPYC).", "HSE06 single point with band energies (4 atoms, 196 k-points, bands at 1 k-point): 9 s on 16 vCPUs (AMD EPYC).", "HSE06 single point, 4 runs (cell with vacuum): from 17 s (28 atoms, 6 k-points) to 1.9 min (56 atoms, 4 k-points) on 16 vCPUs, summing to 3.7 min.", "Together these used 6.4 vCPU-hours and 4 s of an H100.", "These runs were for 4 cuts of its faces together."]}}